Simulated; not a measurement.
{"reaction": "Sn(allyl)Cl3 → SnCl3 + allyl", "what": "Loss of allyl from (allyl)trichlorotin as a radical, in the gas", "ligands": {"allyl": "allyl"}, "about": "Each species is calculated as one uncharged molecule in vacuum, in its lowest form found, whatever its form in a real solid, liquid or vapour. Molecules are chosen to fill series, and some have never been made.", "series": ["Loss of allyl from M(allyl)Cl3 as a radical, in the gas", "Loss of X from SnCl3X as a radical, in the gas"], "method": {"program": "The DFT code, in Gaussian basis sets, with all electrons and scalar relativity (X2C).", "structures": "Shapes, conformers and spins were searched with the learned potential OrbMol-v2. The lowest few of each spin were then relaxed in PBE0-D3(BJ), which also gave the harmonic vibrations. That used x2c-TZVPPall on C and H, and the energies' basis on other atoms.", "energies": "Single points on those structures, each with a search for lower electronic states, in x2c-TZVPPall (quadruple zeta from K on) with added diffuse functions, and with no counterpoise correction. Open shells are unrestricted, and so is a singlet where that lowers it. Each species has the spin that is lowest in ωB97M-V, which is the main method. ωB97M(2) is a double hybrid.", "CCSD(T)": "On restricted Hartree–Fock orbitals, in x2c-TZVPPall, plus MP2's change on going to x2c-QZVPPall with added diffuse functions. Hf to Hg instead have cc-pwCVTZ-PP and cc-pwCVQZ-PP, with core potentials. The valence is correlated, with any shells just under it, and the rest is frozen. It isn't extrapolated to a complete basis. Where CCSD(T)'s reference wasn't Hartree–Fock's lowest determinant, both runs of MP2 kept that reference, by maximum overlap. ", "thermal_terms": "An ideal gas at 1 bar, of rigid rotors with PBE0-D3(BJ)'s unscaled harmonic vibrations. The entropy of modes under about 100 cm⁻¹ is damped by Grimme's formula. Only one conformer counts, so entropies and free energies of floppy molecules are rough. All the methods share these terms, and the spin–orbit shift.", "charges_and_bond_orders": "Intrinsic charges and spin populations come from the DFT code's own form of intrinsic atomic orbitals, and bond orders are Wiberg–Mayer indices in similar orbitals.", "spin_orbit_coupling": "Its shift is that of self-consistent two-component PBE0, in a triple-zeta basis with spin–orbit core potentials on heavy atoms. A light degenerate radical has its first-order lowering instead, and a free F, Cl or Br atom has its hydride's shift plus that lowering (an atom's from the DFT code's built-in PBE atom)."}, "check_against_measurements": "This reaction counts as unchecked, as the check had too few cases like it. On 36 measured main-group bond enthalpies (nearly all to H, halogens or alkyls, and none of them to Ga or In), ωB97M-V is off by a mean of 10 kJ/mol (3.1%), and passes the marks that were set beforehand.", "check_of_the_search": "Of 139 random reactions that were searched again, with 2.5 times the effort and other random starts, 0 of 263 species and 2 of 32 saddles came out over 4 kJ/mol lower. The largest fall in a barrier was 41 kJ/mol (13%). The reaction enthalpies moved by a mean of 0.1 kJ/mol (0.04%). That leaves out 1 whose repeat hadn't ended.", "doubts": ["Some of these results are doubtful; see the notes after them."], "products_less_reactants": {"enthalpy_at_298_K_kJ_per_mol": {"ωB97M-V": 216.5, "PBE0-D3(BJ)": 204.7, "r²SCAN-D4": 184.0, "ωB97M(2)": 227.2, "CCSD(T)": 224.9}, "agreement": "The 5 values agree on its sign. They span 43 kJ/mol, or 20% of ωB97M-V's.", "its_parts_kJ_per_mol": {"ωB97M-V electronic energy": 227.8, "spin–orbit shift": 0.0, "PBE0-D3(BJ) zero-point energy": -11.8, "heating to 298 K": 0.6}, "PBE0-D3(BJ)_entropy_at_298_K_J_per_mol_K": 163, "ωB97M-V_Gibbs_energy_at_1_bar_kJ_per_mol": {"298 K": 168, "500 K": 133, "700 K": 97}, "D3(BJ)_dispersion's_part_of_PBE0's_value_kJ_per_mol": 13.1}, "the_broken_bond_in_PBE0-D3(BJ)": {"ligand": "allyl", "binds": "by 1 of its 3 possible donor atoms", "distances_Å": {"Sn–C": [2.147, 2.997, 3.881]}, "sum_of_those_bonds'_orders": 0.86, "relaxed_force_constant_N_per_m": 191, "ligand's_intrinsic_charge_e": -0.17, "ligand's_Bader_charge_e": -0.21, "electronic_energy_to_part_the_unrelaxed_fragments_kJ_per_mol": 268, "their_relaxation_afterwards_kJ_per_mol": {"the rest": -1, "the ligand": -52}}, "ceilings_on_the_rate": {"method": "A rough ceiling, as no path was searched: the equilibrium constant, times the rate at which the two products would rejoin if every collision of hard spheres 5 Å across did so, and at most kT/h. A barrier to rejoining, a change of spin or the need to line up makes the real rate lower, perhaps by powers of ten. It's the forward rate alone, in the high-pressure limit, so a small molecule at a reactor's pressure can be far slower, and a surface far faster. The rates aren't checked against measurements, and an error of 10 kJ/mol changes one 8-fold at 300 °C. The methods share their entropies, whose error can be tenfold too, and isn't in the spread.", "200 °C": {"log10_of_the_rate_per_s": {"ωB97M-V": -5.3, "PBE0-D3(BJ)": -4.0, "r²SCAN-D4": -1.8, "ωB97M(2)": -6.5, "CCSD(T)": -6.3}, "spread_across_methods_in_powers_of_ten": 4.8, "in_ωB97M-V": {"set_by": "the products' parting", "ΔH_kJ_per_mol": 215, "log10_of_the_prefactor_of_exp(−ΔH/RT)_per_s": 18.4}}, "300 °C": {"log10_of_the_rate_per_s": {"ωB97M-V": -1.1, "PBE0-D3(BJ)": -0.1, "r²SCAN-D4": 1.8, "ωB97M(2)": -2.1, "CCSD(T)": -1.9}, "spread_across_methods_in_powers_of_ten": 3.9, "in_ωB97M-V": {"set_by": "the products' parting", "ΔH_kJ_per_mol": 214, "log10_of_the_prefactor_of_exp(−ΔH/RT)_per_s": 18.4}}, "400 °C": {"log10_of_the_rate_per_s": {"ωB97M-V": 1.8, "PBE0-D3(BJ)": 2.7, "r²SCAN-D4": 4.3, "ωB97M(2)": 1.0, "CCSD(T)": 1.2}, "spread_across_methods_in_powers_of_ten": 3.4, "in_ωB97M-V": {"set_by": "the products' parting", "ΔH_kJ_per_mol": 213, "log10_of_the_prefactor_of_exp(−ΔH/RT)_per_s": 18.4}}}, "species": [{"species": "Sn(allyl)Cl3", "name": "(allyl)trichlorotin", "formula": "C3H5Cl3Sn", "spin": "singlet", "starts_relaxed": {"by the learned potential": 32, "by DFT, until clearly higher": 3}, "in_PBE0-D3(BJ)": {"bonds_to_the_centre": [{"ligand": "allyl", "count": 1, "binds": "by 1 of its 3 possible donor atoms", "distances_Å": {"Sn–C": [2.147, 2.997, 3.881]}, "sum_of_those_bonds'_orders": 0.86, "relaxed_force_constant_N_per_m": 191, "ligand's_intrinsic_charge_e": -0.17}, {"ligand": "Cl", "count": 3, "distances_Å": {"Sn–Cl": 2.314}, "bond_order": 0.83, "relaxed_force_constant_N_per_m": 227, "ligand's_intrinsic_charge_e": -0.37}], "angles_degrees": {"Cl–Sn–Cl": [107], "Cl–Sn–allyl": [111, 113]}, "centre's_charge_e": {"intrinsic": 1.27, "Bader": 1.9}, "dipole_moment_D": 3.42, "highest_filled_level_eV": -7.76, "orbital_gap_eV": 5.54, "zero_point_energy_kJ_per_mol": 193.9, "entropy_at_298_K_J_per_mol_K": 443, "strongest_harmonic_infrared_bands_[cm⁻¹,km/mol]": [[361, 28], [382, 131], [701, 18], [777, 19], [958, 48]], "atoms_Å": "Sn 0.000 0.000 0.000; C -1.808 1.151 0.122; C -1.575 2.519 -0.397; C -1.966 2.944 -1.592; H -2.084 1.129 1.177; H -2.544 0.594 -0.459; H -1.025 3.192 0.255; H -1.758 3.952 -1.924; H -2.506 2.298 -2.276; Cl 1.774 1.111 0.987; Cl 0.592 -0.399 -2.198; Cl -0.172 -2.062 1.041"}}, {"species": "SnCl3", "name": "tin trichloride", "formula": "Cl3Sn", "spin": "doublet", "⟨S²⟩_in_ωB97M-V": 0.755, "starts_relaxed": {"by the learned potential": 16, "by DFT, until clearly higher": 3}, "in_PBE0-D3(BJ)": {"bonds_to_the_centre": [{"ligand": "Cl", "count": 3, "distances_Å": {"Sn–Cl": 2.331}, "bond_order": 0.89, "relaxed_force_constant_N_per_m": 207, "ligand's_intrinsic_charge_e": -0.33}], "angles_degrees": {"Cl–Sn–Cl": [108]}, "centre's_charge_e": {"intrinsic": 1.0, "Bader": 1.58}, "centre's_intrinsic_spin_population": 0.59, "dipole_moment_D": 1.97, "highest_filled_level_eV": -7.72, "orbital_gap_eV": 2.65, "zero_point_energy_kJ_per_mol": 8.3, "entropy_at_298_K_J_per_mol_K": 348, "strongest_harmonic_infrared_bands_[cm⁻¹,km/mol]": [[118, 6], [345, 10], [366, 146]], "atoms_Å": "Sn 0.000 0.000 0.000; Cl -1.473 1.237 1.317; Cl 0.089 1.012 -2.099; Cl 2.119 0.175 0.958"}}, {"species": "allyl", "name": "allyl radical", "formula": "C3H5", "smiles": "[CH2]C=C", "spin": "doublet", "⟨S²⟩_in_ωB97M-V": 0.783}], "notes_on_the_results": {"doubts": ["The DFT code warned of allyl in CCSD(T) (reference not lowest), so that method's value is less sure."]}, "run_times": ["search over shapes, conformers and spins, with the learned potential OrbMol-v2, 3 runs (4 to 12 atoms): 23 to 110 s each on 4 vCPUs (AMD EPYC).", "PBE0-D3(BJ) relaxations and vibrations, in the DFT code (12 atoms): 249 s on 8 vCPUs (AMD EPYC).", "single points in four functionals, with PBE0's charges and bond orders, in the DFT code (12 atoms): 187 s on 8 vCPUs (Intel Xeon).", "PBE0-D3(BJ) relaxations and vibrations, in the DFT code, 2 runs (4 to 8 atoms): 36 to 277 s each on 4 vCPUs (AMD EPYC).", "single points in four functionals, with PBE0's charges and bond orders, in the DFT code, 2 runs (4 to 8 atoms): 14 to 46 s each on 4 vCPUs (AMD EPYC).", "PBE0 single points without and with spin–orbit coupling, in the DFT code, 3 runs (4 to 12 atoms): 6 to 43 s each on 4 vCPUs (AMD EPYC).", "CCSD(T) in a triple-zeta basis, and MP2 in a quadruple-zeta one, in the DFT code (12 atoms): 150 s on 16 vCPUs (AMD EPYC).", "CCSD(T) in a triple-zeta basis, and MP2 in a quadruple-zeta one, in the DFT code, 3 runs (4 to 8 atoms): 27 to 57 s each on 8 vCPUs (AMD EPYC).", "PBE0-D3(BJ) single points of the two unrelaxed fragments, in the DFT code (4 atoms): 9 s on 4 vCPUs (AMD EPYC)."]}